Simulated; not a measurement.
{"formula": "K2Li3F5", "space_group": "Amm2", "property": "orbital make-up of the electronic states", "method": {"name": "r²SCAN, with Löwdin's projections of the states", "program": "our DFT code", "known_error": "In our tests on 61 crystals, our DFT code and VASP agreed within 0.05 eV on a centre and 1 point on a share nine times in ten, but another choice of orbitals often changes a share by 10 to 60% of itself, and typically moves a centre by 0.1 eV, or by 0.3 for an early metal's d and 0.7 for a metal's p."}, "notes": ["Our DFT code projects the states on free atoms' orbitals, made orthogonal by Löwdin's method, and our own script averages over energy, so counts and shares are approximate.", "A shell's centre is the mean energy of the middle 80% of its filled states, over all its element's atoms, and its marks are the means around their 10% and 90% points. Its count includes its share of the bonds, so a formally empty shell has one too.", "What a shell has below the lowest energy that is counted, as in the 2s bands of N, O and F, is left out, so its count can be short.", "Energies are from the valence-band top, and states are counted down to −12 eV, or −17 for K 3p. A shell may have gaps between its marks, so its centre is a mean and needn't be a level. Weight in a distant band can pull a mark far out, and the centre too.", "The shares of the highest filled and the lowest empty state are means over any states that are degenerate with them. Those within 0.3 eV can differ, since a flatter band nearby can outweigh that state.", "The remaining notes are on the crystal's structure and ground state.", "The gap of a halide in r²SCAN is typically 25 to 35% too narrow, by our tests."], "caution": "Some of these results are doubtful; see the notes after them.", "structure": {"cell": {"a": 3.517, "b": 3.928, "c": 18.874}, "sites": [["K", "2a", 0, 0, 0], ["K", "2b", 0.5, 0, 0.3598], ["Li", "2a", 0, 0, 0.1582], ["Li", "2a", 0, 0, 0.7566], ["Li", "2b", 0.5, 0, 0.604], ["F", "2a", 0, 0, 0.2542], ["F", "2a", 0, 0, 0.6523], ["F", "2a", 0, 0, 0.858], ["F", "2b", 0.5, 0, 0.112], ["F", "2b", 0.5, 0, 0.5008]], "relaxed_in": "r²SCAN", "starting_structure": "a calculated one from the Alexandria database"}, "values": {"filled_shells": {"K 3p": {"electrons_per_atom": 6.0, "centre_eV": -9.58, "lower_mark_eV": -9.8, "upper_mark_eV": -9.4}, "F 2p": {"electrons_per_atom": 5.8, "centre_eV": -0.83, "lower_mark_eV": -2.0, "upper_mark_eV": -0.2}}, "shares_within_0.3_eV_of_the_valence_band_top_percent": {"F 2p": 98, "the rest": 2}, "shares_within_0.3_eV_of_the_conduction_band_bottom_percent": {"F 2p": 2, "the rest": 98}, "shares_of_the_highest_filled_state_percent": {"F 2p": 98, "the rest": 2}, "shares_of_the_lowest_empty_state_percent": {"the rest": 100}}, "ground_state": {"method": "r²SCAN", "program": "our DFT code", "energy_above_hull_meV_per_atom": 58, "magnetic_order": "none"}, "notes_on_the_results": {"notes": ["The highest energy at which K 3p holds most of the states is −9.23 eV, and the next band begins 6.75 eV above that.", "The rest of the states lies in shells that aren't named, such as most elements' outer s, or in no orbital, as between the atoms. At the conduction-band bottom it is so large that the named shells are a poor description. Most metals' empty p shells aren't projected on, so their neighbours' counts and shares take in part of that weight."]}, "run_times": {"this_property": ["Our DFT code, r²SCAN single point with density of states (10 atoms, 7×7×7 k-mesh, 3,600-point k-mesh for the density of states): 41 s on 16 vCPUs (Intel Xeon)."]}}